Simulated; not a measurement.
{"formula": "Na2ZrSe3", "space_group": "C2/m", "property": "lattice thermal conductivity", "of": {"temperature_K": 300}, "method": {"name": "the phonons' Boltzmann equation with three-phonon, four-phonon and isotope scattering, and wave-like tunnelling between branches, on forces from r²SCAN", "program": "The DFT code, phono3py 4.13 and FourPhonon 1.3, with our own scripts for the force constants", "known_error": "In our test of r²SCAN near 300 K on 44 crystals that are bonded in three dimensions, it lay typically 13% above single crystals' measured values and 50% above polycrystals', and one in ten was off by a factor of 2."}, "notes": ["The conductivity is a mean over directions, for the perfect lattice as it is at 0 K, whether or not that survives to this temperature.", "The force constants were fitted to the forces in 118 randomly displaced supercells, with Born charges found by perturbation theory with r²SCAN.", "The strongest bonds set the cubic forces' share, which says little of a loosely held atom.", "The carriers' medians are weighted by the heat that each mode carries, and that of the free path needn't be the product of the other two. These medians follow whichever modes still carry the heat, so more scattering can raise them.", "Branches are counted from the lowest at each wavevector.", "The phonons' mesh has 810 wavevectors, and a listed mode's share of the heat is that of all its equivalent wavevectors together. The modes nearest Γ also stand for the longer waves that the mesh misses, so their shares, and those of the lowest frequencies, depend on the mesh.", "Tunnelling between branches is in the conductivity, and is left out of the shares of the heat and of the medians.", "An element's sites are numbered in the order in which the structure lists them.", "Wavevectors q are in the reciprocal axes of the conventional cell.", "The remaining notes are on the crystal's structure and ground state.", "The gap in r²SCAN is typically 20 to 30% too narrow, by our tests."], "values": {"conductivity_W_per_m_K": 1.4, "conductivity_by_axis_W_per_m_K": {"a": 1.8, "b": 1.5, "c": 1.1}, "principal_conductivities_W_per_m_K": [0.99, 1.5, 1.8], "isotopically_pure_conductivity_W_per_m_K": 1.4, "conductivity_in_100_nm_grains_W_per_m_K": 1.2, "conductivity_by_axis_within_one_100_nm_grain_W_per_m_K": {"a": 1.4, "b": 1.2, "c": 0.86}, "frequency_below_which_heat_is_carried_in_100_nm_grains_cm-1": {"50%": 50, "90%": 121}, "percent_of_heat_by_the_lowest_three_branches_in_100_nm_grains": 72, "lattice_thermal_diffusivity_mm2_per_s": 0.85, "isochoric_heat_capacity_MJ_per_m3_K": 1.66, "heat_carriers": {"median_free_path_nm": 15, "median_speed_km_per_s": 2.1, "median_lifetime_ps": 6.8, "percent_of_heat_capacity_that_carries_half_the_heat": 1.1}, "frequency_below_which_heat_is_carried_cm-1": {"50%": 44, "90%": 109}, "percent_of_heat_by_frequency_cm-1": {"0 to 20": 12, "20 to 40": 32, "40 to 60": 29, "60 to 80": 11, "80 to 100": 5, "100 to 120": 3, "120 to 140": 1, "140 to 160": 1, "160 to 180": 2, "over 180": 4}, "percent_of_heat_by_branch": {"1": 29, "2": 20, "3": 29, "4": 2, "5": 2, "6": 2, "7 to 36": 15}, "modes_that_carry_the_most_heat": [{"branch": 3, "at": "q = (1/9, 0, 0)", "equivalent_wavevectors": 2, "frequency_cm-1": 24, "speed_km_per_s": 4.2, "lifetime_ps": 44, "percent_of_heat": 4.2}, {"branch": 1, "at": "q = (0, 1/5, 1/9)", "equivalent_wavevectors": 4, "frequency_cm-1": 18, "speed_km_per_s": 2.4, "lifetime_ps": 48, "percent_of_heat": 2.5}, {"branch": 3, "at": "q = (0, 0, 1/9)", "equivalent_wavevectors": 2, "frequency_cm-1": 20, "speed_km_per_s": 3.6, "lifetime_ps": 35, "percent_of_heat": 2.4}, {"branch": 1, "at": "q = (1/9, 0, −1/9)", "equivalent_wavevectors": 2, "frequency_cm-1": 15, "speed_km_per_s": 2.3, "lifetime_ps": 80, "percent_of_heat": 2.3}, {"branch": 3, "at": "q = (1/9, 1/5, −1/9)", "equivalent_wavevectors": 4, "frequency_cm-1": 35, "speed_km_per_s": 4.0, "lifetime_ps": 12, "percent_of_heat": 1.8}, {"branch": 3, "at": "q = (1/9, 1/5, 0)", "equivalent_wavevectors": 4, "frequency_cm-1": 35, "speed_km_per_s": 4.2, "lifetime_ps": 10, "percent_of_heat": 1.7}, {"branch": 3, "at": "q = (0, 1/5, 0)", "equivalent_wavevectors": 2, "frequency_cm-1": 24, "speed_km_per_s": 4.3, "lifetime_ps": 15, "percent_of_heat": 1.6}, {"branch": 2, "at": "q = (1/9, 0, −1/9)", "equivalent_wavevectors": 2, "frequency_cm-1": 15, "speed_km_per_s": 2.3, "lifetime_ps": 51, "percent_of_heat": 1.5}], "heat_capacity_weighted_anharmonic_linewidth_percent_of_frequency": 3.8, "cubic_forces_at_classical_thermal_displacements_percent_of_harmonic": 21, "four_phonon_percent_of_heat_carrying_phonons_scattering": 11, "tunnelling_percent_of_conductivity": 16}, "structure": {"cell": {"a": 6.955, "b": 12.061, "c": 7.247, "beta": 108.88}, "sites": [["Na", "2a", 0, 0, 0], ["Na", "2d", 0, 0.5, 0.5], ["Na", "4g", 0, 0.3425, 0], ["Zr", "4h", 0, 0.1686, 0.5], ["Se", "4i", 0.2157, 0, 0.7238], ["Se", "8j", 0.244, 0.1801, 0.2747]], "relaxed_in": "r²SCAN", "starting_structure": "a measured one from the Crystallography Open Database"}, "ground_state": {"method": "r²SCAN", "program": "dft", "energy_above_hull_meV_per_atom": 0, "magnetic_order": "none"}, "notes_on_the_results": {"notes": ["The direction of the lowest principal value lies along the normal to a and b.", "The conductivity would be 13% higher without four-phonon scattering, and unchanged in the relaxation-time approximation.", "Our own correction for the longest sound waves, which phono3py's mesh samples poorly, gives 10% of the conductivity.", "The grains' walls are taken to scatter every phonon. The conductivity in grains includes 0.23 W/(m K) of tunnelling, which was calculated again with the walls' scattering added to the modes' widths. The values by axis within one grain include tunnelling.", "Tunnelling isn't calculated again for the mean values without four-phonon scattering and with one isotope of each element, but is held at 0.23 W/(m K).", "By the fitted force constants, the lowest optical mode at Γ is 66 cm⁻¹, with 88% of its kinetic energy on Zr and 12% on Se; and the lowest mode of the waves that double the cell, at q = (0, 0, 1/2), is 40 cm⁻¹, moving the atoms mostly along b, with 60% of its kinetic energy on Se (40% on Se2 and 20% on Se1) and 36% on Zr. A mode can be low because its atoms are heavy, so these shares needn't show which atom is held most loosely.", "A separate calculation of its harmonic spectrum, by frozen waves, found no imaginary mode at its own wavevectors."]}, "run_times": {"this_property": ["Drawing of randomly displaced supercells: 2 s on 4 vCPUs (AMD EPYC).", "r²SCAN single point, 116 runs: from 9 s (36 atoms, 9 k-points) to 34 s (60 atoms, 12 k-points) on 16 vCPUs (AMD EPYC), summing to 32 min.", "r²SCAN single point, 6 runs (36 atoms, 2×2×2 k-mesh): 28 to 31 s each on 4 vCPUs (AMD EPYC), summing to 3.0 min.", "r²SCAN DFPT permittivity and Born charges with their ground state (12 atoms, 60 k-points, further k-points of its own for the field's response): 40 s on 16 vCPUs (AMD EPYC).", "phono3py and FourPhonon, phonon Boltzmann transport with three-phonon scattering and randomly sampled four-phonon processes, after a fit of force constants to given forces (12 atoms, 810 three-phonon q-points): 6.3 min on 16 vCPUs (Intel Xeon).", "Together these used 11 vCPU-hours."]}}